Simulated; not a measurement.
{"formula": "CuAl3As2Se2", "space_group": "P-4m2", "property": "point defect", "of": {"defect": "Al on Cu's site"}, "method": {"name": "r²SCAN supercell at one k-point, searched from several starting structures in PBEsol, corrected for its size, and set against HSE06's band edges", "program": "VASP 6.6.1, with our DFT code for the band edges and the permittivity, and pydefect 0.10.1 for the correction", "known_error": "This sort of defect wasn't checked systematically, but donors' levels deeper than 0.1 eV were 0.4 eV from measured ones on average, and anion vacancies' 0.6 eV; formation energies were 0.5 eV off for Schottky and Frenkel pairs, nearly all in halides, and a like calculation of neutral oxygen vacancies was 0.8 eV off."}, "notes": ["Charges from +2 to 0 were calculated, in a supercell of 64 atoms whose images lie 11.2 Å apart. There, at one mean-value k-point, away from Γ, VASP relaxed twelve defect structures with PBEsol, and then, with r²SCAN, the best at each charge that the defect held. A relaxation stops, often at its first step in the second functional, once it is predicted to gain under 4 meV more in the first or 8 meV in the second, and that gain is counted. One that runs out of steps may have up to 50 meV left. The size correction (after Kumagai and Oba) uses a static permittivity of 9.4 to 9.7 by axis.", "Only the nearest neighbours are listed, so longer bonds may be left out.", "The remaining notes are on the crystal's structure and ground state.", "r²SCAN puts Cu's and Ag's filled d levels too high, so such a compound's gap is typically 0.6 to 1.1 eV too narrow, and can close."], "caution": "Some of these results are doubtful; see the notes after them.", "values": {"host_band_gap_eV": 2.03, "stable_charges": [2, 0], "further_charges_may_be_stable": true, "transition_levels": [{"charges": "+2/0", "above_valence_band_eV": 1.52, "below_conduction_band_eV": 0.51}], "formation_energy_with_fermi_level_at_valence_band_top_eV": {"+2": -0.63, "+1": 1.26, "0": 2.42}, "formation_energy_with_fermi_level_in_mid_gap_eV": 1.4, "growth_for_these_energies": {"favours_the_defect": "most", "chemical_potentials_from_elements_at_0_K_eV": {"Al": -1.03, "Cu": 0.0}, "in_equilibrium_with": ["the phases into which the crystal would decompose, in its place", "elemental Cu", "solid CuAlSe₂ from the Materials Project", "solid CuAl₅Se₈ (structure by analogy)"]}, "opposite_growth": {"chemical_potentials_from_elements_at_0_K_eV": {"Al": -1.25, "Cu": 0.0}, "in_equilibrium_with": ["the phases into which the crystal would decompose, in its place", "elemental As", "elemental Cu", "solid AlAs from the Materials Project"], "adds_to_formation_energy_eV": 0.22}, "capture_of_a_carrier": {"charge_before": 0, "captures": "hole", "zero_phonon_line_eV": 1.16, "relaxation_energy_eV": 0.47, "mean_phonon_energy_meV": 30, "huang_rhys_factor": 15.6, "classical_barrier_to_nonradiative_capture_eV": 0.25, "emission_peak_if_radiative_eV": 0.69, "emission_width_at_300_K_eV": 0.39}}, "structure": {"cell": {"a": 3.972, "c": 11.271}, "sites": [["Cu", "1a", 0, 0, 0], ["Al", "1d", 0, 0, 0.5], ["Al", "2f", 0.5, 0.5, 0.2469], ["As", "2g", 0, 0.5, 0.3728], ["Se", "2g", 0, 0.5, 0.8779]], "relaxed_in": "r²SCAN", "starting_structure": "a calculated one, made by putting other elements into a structure from the Materials Project or the Crystallography Open Database and relaxing it with the learned potential PET-OMat"}, "ground_state": {"method": "r²SCAN", "program": "our DFT code", "energy_above_hull_meV_per_atom": 10, "magnetic_order": "none"}, "notes_on_the_results": {"notes": ["Aligned by the mean electrostatic potential, HSE06's valence-band top lies 0.62 eV below r²SCAN's, and its conduction-band bottom 0.02 eV above r²SCAN's, whose gap is 1.39 eV with the supercell's settings. Unless it is said below, a deep level stays put while those edges move, so its depth changes by that edge's shift.", "The level (+2/0) takes more than one electron at once (negative U), and there the charge +1 lies 0.36 eV higher.", "At a charge of +2, it has 4 Se at 2.41 Å, where Cu had 4 Se at 2.42 Å. At a charge of 0, it has 3 Se at 2.48 Å and 2 Al at 2.75 to 2.79 Å, where Cu had 4 Se at 2.42 Å (of which 1 Se is now 3.74 Å away), and lies 1.4 Å off the site.", "These energies put the crystal 10 meV per atom above its competing phases of other formulas, which is within the functional's error, so it is taken as level with them, which narrows the chemical potentials' range or fixes them.", "At a charge of 0 the defect can capture a hole from the valence-band top, which frees 1.16 eV. The atoms then move, by 4.5 amu^½ Å in mass-weighted distance, and give 0.47 eV to phonons, so the emission peaks at 0.69 eV. Of that relaxation, 0.04 eV is the correction for the cell's size, mostly for the ions' polarisation beyond it. The motion and its forces are only those within the cell. By the forces that set off that motion, the phonons' mean energy is 30 meV, and so the Huang–Rhys factor is 16. That makes the band 0.28 eV wide at half its height in the cold, and 0.39 eV at 300 K. The two states' parabolas cross 0.25 eV up, which is the classical barrier to capture without light. Any error in HSE06's gap passes into these energies. This capture is at the level (+1/0), 1.16 eV above the valence-band top and 0.87 eV below the conduction-band bottom. That isn't among the levels above, since the state at a charge of +1 misses being stable by 0.36 eV where it comes nearest. In that state, with one unpaired electron and 43% of the atoms' spin on one Al and one Cu, it has 3 Se at 2.42 Å and 1 Cu at 2.86 Å, where Cu had 4 Se at 2.42 Å (of which 1 Se is now 3.43 Å away), and lies 1.2 Å off the site. Stiff modes rule the phonons' mean energy, so the Huang–Rhys factor is a lower bound. In our tests in GaN, this method's emission peaks were 0.15 to 0.9 eV too low.", "No run was made at a negative charge, since the search stops where PBEsol shows no level of the defect's own for more electrons, so such a state isn't ruled out.", "These further numbers aren't settled. At a charge of +1 the search for a trapped electron found one that is bound by 0.32 eV, but only 25% of it lies on its leading atom. The distortion that traps the electron costs 0.99 eV, so that its light would peak at 0.72 eV.", "With the Fermi level less than 0.31 eV above the valence-band top its energy is below zero, so it would form until it had pushed the Fermi level back."]}, "run_times": {"this_property": ["Our DFT code, r²SCAN single point (8 atoms, 50 k-points): 8 s on 4 vCPUs (AMD EPYC).", "Our DFT code, HSE06 single point with band energies (8 atoms, 147 k-points, bands at 3 k-points): 88 s on 16 vCPUs (AMD EPYC).", "Our DFT code, r²SCAN single point with band energies (8 atoms, 150 k-points, bands at 4 k-points): 13 s on 4 vCPUs (AMD EPYC).", "Our DFT code, r²SCAN DFPT Γ-point phonons, permittivity and Born charges with their ground state (8 atoms, 128 k-points, further k-points of its own for the field's response): 41 s on 16 vCPUs (AMD EPYC).", "pydefect, finite-size charge corrections, 14 runs: 2 to 4 s each on 4 vCPUs, summing to 34 s.", "Its runs, timed or not, include those on the perfect crystal, and any on an element, but not those behind its hull of competing phases."]}}